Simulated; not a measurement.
{"formula": "Ba3IrO6", "space_group": "Fm-3m", "property": "Mössbauer parameters", "of": {"nucleus": "193Ir"}, "method": {"name": "r²SCAN", "program": "dft", "known_error": "These runs use the DFT code's usual PAW data, as the ground state did."}, "notes": ["The hyperfine field rests on the calculated magnetic order, leaves out its orbital and dipolar parts, which can be as large, and isn't given as a value. It has hardly been tested at this nucleus, and may be several times off.", "Spin–orbit coupling is left out, which can move the gradients at and beside Ir. In our tests it moved some heavy elements' by next to nothing, and Bi's in Bi₂Se₃ by over half.", "The gradients are those of the magnetic state, whose order, uneven filling of the orbitals or slight distortion can give a site a gradient or an asymmetry that the structure's symmetry forbids.", "The gradient at Ir depends on how its open d shell is filled, which spin–orbit coupling, left out here, can change. In our tests on four salts of Fe with nearly degenerate d orbitals, the splittings were mostly 1.6 to 3 times too large.", "The remaining notes are on the crystal's structure and ground state.", "The magnetic orders were compared without spin–orbit coupling, which is strong on Ir, and can change which is lowest.", "r²SCAN can choose the wrong magnetic order, or give one to a crystal that really has none."], "caution": "The crystal's structure or ground state is in some doubt; see the notes after the results.", "structure": {"cell": {"a": 8.804}, "sites": [["Ba", "4a", 0, 0, 0], ["Ba", "8c", 0.25, 0.25, 0.25], ["Ir", "4b", 0.5, 0.5, 0.5], ["O", "24e", 0.282, 0, 0]], "relaxed_in": "r²SCAN", "starting_structure": "a calculated one from the Open Quantum Materials Database"}, "values": {"sites": {"Ir": {"isomer_shift_mm_per_s": 1.21, "quadrupole_splitting_mm_per_s": 0.0, "Vzz_1e21_V_per_m2": 0.028, "asymmetry": 0, "Vzz_axis": "along ⟨100⟩ (towards a neighbouring O)", "contact_hyperfine_field_T": null}}}, "ground_state": {"method": "r²SCAN", "program": "dft", "energy_above_hull_meV_per_atom": 47, "magnetic_order": "antiferromagnetic"}, "notes_on_the_results": {"notes": ["The parameters are for atoms at rest. Velocities are for the γ ray of 73 keV. The splitting has the sign of eQVzz, for the ground level's tabulated quadrupole moment Q of +751 mb (Stone, IAEA, INDC(NDS)-0833, 2021).", "At Ir the calculation gives a contact hyperfine field of size 91.5 T.", "By Löwdin's projections in the DFT code, Ir's d orbitals hold 6.49 electrons, and dxy + dx²−y² − (dxz + dyz)/2 − dz² is 0.00, with z along the axis of Vzz. These counts move charge from anions to cations, so they compare only between sites with like neighbours, and to about 0.03 electron. A positive imbalance makes Vzz more positive, but uneven p orbitals, which aren't counted, often outweigh it.", "The isomer shift is against Ir metal, from the density at the nucleus by a straight line that is fitted to the measured shifts of 7 sites. So few sites make the known error itself unsure, and five of them are complex ions, which we calculated in salts of our own choice.", "The structure's symmetry would allow no gradient at Ir, but the magnetic order, or a distortion too slight to be shown, breaks that symmetry.", "The remaining notes are on the crystal's structure and ground state.", "The crystal lies 47 meV per atom above another structure of this formula, one from OQMD in space group C2/m.", "Without a U, the gap in r²SCAN of a compound with moments on an open d shell can be several times too narrow."]}, "run_times": {"this_property": ["r²SCAN single point with electric field gradients (20 atoms, 108 k-points, spin-polarised): 68 s on 4 vCPUs (Intel Xeon).", "r²SCAN single point (20 atoms, 108 k-points, spin-polarised): 16 s on 16 vCPUs (AMD EPYC).", "Together these used 8.8 vCPU-minutes."]}}